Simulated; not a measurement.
{"formula": "Ag2CuPdCl6", "space_group": "P1", "property": "magnetic ground state among collinear orders", "method": {"name": "r²SCAN+U+rVV10 (U = 3 eV on Cu)", "program": "dft", "known_error": "It can choose the wrong order, or give one to a crystal that really has none, and on three antiferromagnets of divalent Cu in our tests, r²SCAN with a U made the strongest coupling 1.3 to 1.9 times the measured one. Its competing phases and elements may have used any of our builds. Put on one zero, their energies agreed within 0.13 meV per atom in nine of ten, but about one magnetic run in fifty ended in another state."}, "notes": ["The moments are spins alone, and a site's is that within a sphere whose radius is about 0.4 of its atom's shortest bond.", "A label such as Cl2 counts that element's sites, in the structure's order.", "In our tests on five chlorides and bromides, the gap in r²SCAN with a U was up to 1.5 eV too narrow.", "Where Cu is beyond divalent, the gap and the moments can be false: r²SCAN with a U gave both to LaCuO₃, whose films are paramagnetic metals (Wang et al., arXiv:2504.07369, 2025)."], "caution": "Some of these results are doubtful; see the notes after them.", "values": {"magnetic_order": "antiferromagnetic", "kind_of_order_is_decided_in_this_method": false, "net_moment_μB_per_formula_unit": 0.0, "site_moments_μB": {"Cu": [0.5, -0.5], "Pd": [0.03, -0.03], "Cl2": [0.08, -0.08], "Cl3": [0.07, -0.07], "Cl5": [0.08, -0.08], "Cl6": [0.09, -0.09]}, "list_of_orders": [{"order": "the ground state's order (spins opposed in all of the Cu–Cu pairs at 6.27 Å, none at 6.41 Å, all at 6.45 Å and all at 6.87 Å)", "energy_meV_per_magnetic_atom": -0.3}, {"order": "parallel spins", "energy_meV_per_magnetic_atom": 0}, {"order": "spins opposed in none of the Cu–Cu pairs at 6.27 Å, all at 6.41 Å, all at 6.45 Å and all at 6.87 Å", "energy_meV_per_magnetic_atom": 0.5}, {"order": "spins opposed in all of the Cu–Cu pairs at 6.27 Å, all at 6.41 Å, none at 6.45 Å and none at 6.87 Å", "energy_meV_per_magnetic_atom": 0.9}]}, "structure": {"cell": {"a": 6.271, "b": 6.413, "c": 6.87, "alpha": 84.75, "beta": 68.36, "gamma": 61.1}, "sites": [["Ag", "1a", 0, 0, 0], ["Ag", "1a", 0.4232, 0.4123, 0.5058], ["Cu", "1a", 0.7971, 0.7305, 0.5386], ["Pd", "1a", 0.2977, 0.2211, 0.0508], ["Cl", "1a", 0.043, 0.389, 0.8472], ["Cl", "1a", 0.1489, 0.755, 0.3207], ["Cl", "1a", 0.4478, 0.6934, 0.7444], ["Cl", "1a", 0.5479, 0.0517, 0.2586], ["Cl", "1a", 0.6877, 0.0545, 0.7559], ["Cl", "1a", 0.9175, 0.3832, 0.3462]], "relaxed_in": "r²SCAN+U+rVV10 (U = 3 eV on Cu)", "starting_structure": "a calculated one from the Alexandria database"}, "ground_state": {"method": "r²SCAN+U+rVV10", "program": "dft", "energy_above_hull_meV_per_atom": 47}, "notes_on_the_results": {"notes": ["By their coarse meshes of k-points, the list's energies can be several meV off.", "The crystal's relaxation moved far from the starting structure.", "The magnetic order is undecided, since the lowest states are too close to rank with confidence. One of them has a net moment of 1.0 μB per formula unit, and the values are for another. Spins are opposed in all of the Cu–Cu pairs at 6.27 Å and in none at 6.41 Å. The spins form alternating (101) layers, 5.0 Å apart. With its spins parallel, the net moment is 1.00 μB per formula unit, which counts the spin outside the spheres too.", "This is the lowest state found from 13 collinear starts. The list's distances and energies, per Cu, are from rougher runs with fewer k-points, on the structure relaxed from parallel spins. With the full k-points, and relaxed only where that promised a gain, this state lies 0.3 meV per Cu below parallel spins. Relaxing this order promised next to no gain, so its structure is the one to which the parallel start relaxed. The gap depends on the order: in r²SCAN+U+rVV10 and on the same k-points, another state, with a net moment of 1.0 μB per formula unit, has a gap that is 0.07 eV narrower. The list leaves out further states, from +1.1 up.", "The electrons with a U may settle in several states, and this is the lowest that a search found in this cell."]}}